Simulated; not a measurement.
{"formula": "ZrRhCuAl", "space_group": "F-43m", "property": "Bader charges", "method": {"name": "r²SCAN, with Bader's analysis of the density", "program": "our DFT code", "known_error": "In our tests on over 100 crystals, our DFT code's and VASP's mean charges of an element differed by 0.01 e in the median, and by about 0.3 e at most, in perchlorates, where our DFT code's match a calculation with all the electrons."}, "notes": ["A Bader charge is not an oxidation state: in a salt it's usually smaller, and in an alloy it also counts how the atoms share the space.", "Our own script averages the atoms' charges, and gives any maximum of the density on a bond between two like atoms of a non-metal or metalloid to those atoms.", "Electrons between the atoms, as in an electride, count as an atom's unless the density has a maximum there."], "values": {"mean_charges_e": {"Zr": 1.61, "Rh": -2.09, "Cu": -0.74, "Al": 1.23}, "mean_basin_volumes_Å3": {"Zr": 12.9, "Rh": 23.5, "Cu": 15.6, "Al": 9.6}}, "structure": {"cell": {"a": 6.272}, "sites": [["Zr", "4a", 0, 0, 0], ["Rh", "4c", 0.25, 0.25, 0.25], ["Cu", "4d", 0.75, 0.75, 0.75], ["Al", "4b", 0.5, 0.5, 0.5]], "relaxed_in": "r²SCAN", "starting_structure": "a calculated one from the Open Quantum Materials Database"}, "ground_state": {"method": "r²SCAN", "program": "our DFT code", "energy_above_hull_meV_per_atom": 61, "magnetic_order": "none"}, "run_times": {"this_property": ["Our DFT code, r²SCAN single point with Bader charges (4 atoms, 15×15×15 k-mesh): 16 s on 4 vCPUs (AMD EPYC)."]}}